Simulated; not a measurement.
{"formula": "Tl2SnAs2S6", "space_group": "P-3", "property": "surface energy and band edges", "of": {"face": "(0 0 0 1)", "termination": "Tl, with 3 S at 1.08 Å beneath it as cut"}, "method": {"name": "r²SCAN+rVV10 on a slab, with HSE06 for the band edges that are marked so", "program": "dft", "known_error": "In our tests on ten faces, ionisation energies were on average 0.4 eV off in HSE06 and 0.8 in r²SCAN, and up to 1.1 and 1.7 too low (MgO), and seven faces' affinities 0.3 and 0.4 eV off on average, and up to 0.9 and 1.2; the surface energy is untested."}, "notes": ["The cut breaks 15.5 Tl–S (3.37 Å) bonds per nm², for the two new faces together.", "The slab is bare and stoichiometric. A learned potential (PET-OMat) chose its cut and starting positions, from which r²SCAN+rVV10 relaxed it, with its middle held. A reconstruction may have been missed.", "The values leave out spin–orbit coupling.", "The remaining notes are on the crystal's structure and ground state.", "The gap in r²SCAN+rVV10 is typically 20 to 30% too narrow, by our tests."], "structure": {"cell": {"a": 6.685, "c": 7.156}, "sites": [["Tl", "2d", "1/3", "2/3", 0.3831], ["Sn", "1a", 0, 0, 0], ["As", "2d", "1/3", "2/3", 0.9253], ["S", "6g", 0.1203, 0.3346, 0.7679]], "relaxed_in": "r²SCAN+rVV10", "starting_structure": "a measured one from the Crystallography Open Database", "slab": {"atoms": 33, "thickness_A": 21.5, "surface_cell": {"a": 6.68, "b": 6.68, "gamma": 120.0}}}, "values": {"surface_energy_J_per_m2": 0.2, "ionisation_energy_eV": 5.21, "electron_affinity_eV": 3.95, "ionisation_energy_hse06_eV": 5.44, "electron_affinity_hse06_eV": 3.77, "gap_at_face_eV": 1.26, "tensile_surface_stress_averaged_over_directions_N_per_m": 0.2, "outer_atoms_move_out_from_slab_middle_A": {"Tl": -0.1}}, "ground_state": {"method": "r²SCAN+rVV10", "program": "dft", "energy_above_hull_meV_per_atom": 0, "magnetic_order": "none"}, "run_times": {"this_property": ["The learned potential PET-OMat, first guess at the structure, which DFT may not use (11 atoms): 10 s on 4 vCPUs (Intel Xeon).", "The learned potential PET-OMat, screening and relaxations of candidate slabs, 3 runs (at most 128 atoms): from 46 s (1 face) to 6.2 min (13 faces) on 16 vCPUs, summing to 8.0 min.", "r²SCAN+rVV10 relaxation in a fixed cell, 5 runs (cell with vacuum): from 31 s (22 atoms, 9 k-points, 4 steps) to 27 min (44 atoms, 6 k-points, 19 steps) on 16 vCPUs, summing to 43 min.", "r²SCAN+rVV10 single point, 5 runs: from 9 s (11 atoms, 36 k-points) to 49 s (22 atoms, 4 k-points, cell with vacuum) on 4 vCPUs, summing to 1.9 min.", "r²SCAN+rVV10 single point, 5 runs (cell with vacuum): from 16 s (33 atoms, 9 k-points) to 52 s (55 atoms, 9 k-points) on 16 vCPUs (AMD EPYC), summing to 2.7 min.", "r²SCAN+rVV10 single point with band energies, 2 runs (9 k-points, cell with vacuum): 25 s (33 atoms, bands at 8 k-points) and 1.8 min (55 atoms, bands at 17 k-points) on 16 vCPUs (AMD EPYC).", "r²SCAN+rVV10 single point with band energies, 2 runs (11 atoms, bands at 1 k-point): 11 s (4×4×4 k-mesh) and 16 s (3×3×3 k-mesh) on 4 vCPUs.", "HSE06 single point with band energies (11 atoms, 4×4×4 k-mesh, bands at 2 k-points): 1.8 min on 16 vCPUs (AMD EPYC).", "HSE06 single point, 2 runs (4 k-points, cell with vacuum): 45 s (22 atoms) and 6.7 min (33 atoms) on 16 vCPUs (AMD EPYC).", "Together these used 17 vCPU-hours.", "These runs were for 3 cuts of its faces together."]}}